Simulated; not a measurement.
{"material": "amorphous Zr₆₇Ti₃₃", "nominal_atomic_percent": {"Ti": 33.0, "Zr": 67.0}, "how_its_cells_were_made": "The learned potential PET-MAD-S 1.6 cooled 6 melts of about 100 atoms (starting temperature 1600 to 1800 K) at 13 to 130 K/ps, with its pressure corrected to DFT's, to 45% of their starting temperature, and then to 300 K in a few ps. VASP, in r²SCAN at one k-point, without spin, then relaxed each glass's atoms and volume at 0 K. So fast a quench leaves more disorder than a real glass has, and the composition may really crystallise or unmix.", "cell": "Number 3 of 3. One cell's values scatter about the glass's.", "atoms_in_the_cell": {"Ti": 33, "Zr": 67}, "structure": {"method": "A learned potential's quench, relaxed in r²SCAN by VASP.", "cubic_cell_side_angstrom": 12.873, "positions_angstrom": {"Ti": [[1.69, 10.2, 10.77], [2.01, 9.35, 2.75], [6.33, 4.03, 11.04], [4.05, 8.77, 10.59], [5.11, 1.01, 8.8], [2.2, 7.69, 12.29], [1.62, 4.86, 10.14], [3.34, 10.13, 0.11], [2.95, 6.87, 2.0], [9.88, 11.07, 12.38], [4.83, 11.39, 10.45], [0.41, 3.79, 2.81], [10.0, 6.71, 2.61], [8.49, 7.52, 7.25], [4.94, 7.87, 0.44], [10.83, 7.36, 5.97], [8.77, 3.21, 12.33], [0.55, 9.75, 0.62], [8.44, 10.24, 7.01], [2.6, 12.55, 9.43], [7.68, 5.32, 0.89], [10.07, 5.23, 7.4], [3.41, 3.1, 11.31], [11.75, 4.09, 10.06], [2.41, 5.22, 7.19], [7.36, 12.03, 9.64], [12.8, 5.4, 7.74], [0.63, 2.43, 11.31], [11.17, 10.09, 6.69], [0.41, 10.66, 8.35], [12.61, 6.45, 11.43], [4.73, 4.92, 0.56], [8.01, 1.08, 3.17]], "Zr": [[4.94, 0.77, 3.76], [0.95, 10.95, 5.23], [5.15, 9.59, 2.77], [1.76, 1.09, 4.05], [4.06, 7.36, 7.79], [1.18, 5.98, 4.52], [6.87, 10.23, 12.1], [6.61, 6.14, 8.78], [2.63, 0.18, 12.08], [3.08, 10.04, 7.88], [12.66, 0.45, 9.22], [3.77, 10.95, 4.83], [12.61, 12.09, 11.97], [0.85, 8.16, 6.62], [8.26, 11.46, 1.92], [8.93, 8.95, 4.32], [10.6, 1.38, 11.05], [3.7, 2.87, 5.82], [7.78, 8.42, 1.45], [9.0, 0.16, 7.39], [9.31, 2.44, 5.4], [3.4, 4.33, 3.25], [7.0, 11.44, 4.63], [4.65, 3.83, 8.55], [8.09, 2.24, 9.42], [7.42, 3.92, 7.09], [6.52, 2.47, 1.09], [1.71, 2.66, 8.57], [3.5, 2.03, 1.35], [1.49, 7.71, 9.35], [12.09, 0.13, 6.35], [9.14, 5.17, 10.19], [2.71, 0.24, 6.81], [2.26, 11.97, 1.97], [11.51, 4.09, 0.27], [5.19, 5.56, 5.71], [5.97, 6.49, 2.91], [1.81, 4.68, 0.31], [11.8, 9.24, 11.21], [4.15, 5.95, 10.68], [6.9, 6.97, 11.61], [6.4, 1.25, 6.17], [5.32, 12.25, 1.13], [9.99, 6.75, 12.61], [11.62, 1.61, 3.71], [10.94, 2.56, 7.88], [8.03, 0.32, 12.28], [10.6, 9.31, 1.51], [5.57, 11.51, 7.41], [0.47, 1.49, 1.1], [9.89, 11.93, 4.55], [6.43, 9.21, 9.02], [0.43, 3.12, 5.84], [3.34, 7.9, 4.76], [9.33, 3.69, 2.53], [8.36, 5.84, 4.84], [6.42, 3.5, 3.82], [8.97, 8.53, 10.27], [10.23, 11.33, 9.5], [10.3, 0.78, 1.17], [6.14, 8.67, 5.75], [11.28, 4.87, 4.61], [11.28, 7.66, 8.78], [12.75, 6.73, 1.47], [12.2, 11.59, 2.65], [5.47, 1.18, 11.46], [12.23, 8.59, 3.87]]}}, "density": {"method": "The volume that VASP's r²SCAN gave after the learned potential's quench.", "known_error": "Against 31 measured amorphous metals it was 3% high on average, and its root-mean-square error in a change was 9%.", "g_per_cm3": 5.99}, "resistivity": {"method": "Calculated by the Kubo–Greenwood formula, in r²SCAN without spin, by our plane-wave PAW DFT code, at 500 eV on a shifted 3×3×3 mesh. The formula's delta function is broadened to a half-width of 0.1 eV at 1/e of its height. The conductivity is averaged over the axes. The structure is VASP's relaxed one, with no thermal motion, so the temperature enters only by the Fermi function. Spin–orbit coupling, localisation beyond the cell, and a real sample's impurities, voids and surfaces are left out.", "known_error": "It narrowly missed our bar on 93 measured amorphous metals with under 40% of Mn, Fe and Co. It was about 10% low on average, and the root-mean-square error of the logarithm was 26% (32% among films), against 53% for one constant. By a split made afterwards, the 71 that are based on transition metals give 21% against 28%, with 83% of clearly different pairs in the right order, where our bar is 85%. All ten that measure over 300 µΩ cm came out at 0.4 to 0.7 of that. Only one of the 93 held nitrogen, and none was a boride or phosphide of an early transition metal.", "cautions": ["Some of these results are doubtful; see the notes after them."], "at_300_k_microohm_cm": 162.0, "at_other_broadenings_microohm_cm": {"0.05 eV": 172.0, "0.2 eV": 156.0, "0.4 eV": 151.0}, "notes_on_the_results": {"cautions": ["In this cell, the program found no broadening at which the conductivity is level at 300 K.", "Among the checked alloys that were calculated at 100 to 200 µΩ cm, one constant did as well as this method (22%), so a small difference from another such alloy may not be real."]}}, "density_of_states": {"method": "Our sums over the same levels, in r²SCAN without spin, by our plane-wave PAW DFT code, each broadened by exp(−x²/s²) with s = 0.15 eV, and counting both spins.", "known_error": "It wasn't checked against measurements. A measured Sommerfeld coefficient is larger than the bare one, by the electrons' coupling to vibrations and spins.", "at_the_fermi_level_per_ev_and_atom": 1.2}, "run_times": ["r²SCAN ground state and Kubo–Greenwood sums in our DFT code (100 atoms): 399 s on 16 vCPUs (AMD EPYC)."]}